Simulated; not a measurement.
{"formula": "Ca3ScRh8", "space_group": "R3m", "property": "orbital make-up of the electronic states", "method": {"name": "r²SCAN, with Löwdin's projections of the states", "program": "our DFT code", "known_error": "In our tests on 61 crystals, our DFT code and VASP agreed within 0.05 eV on a centre and 1 point on a share nine times in ten, but another choice of orbitals often changes a share by 10 to 60% of itself, and typically moves a centre by 0.1 eV, or by 0.3 for an early metal's d and 0.7 for a metal's p."}, "notes": ["Our DFT code projects the states on free atoms' orbitals, made orthogonal by Löwdin's method, and our own script averages over energy, so counts and shares are approximate.", "A shell's centre is the mean energy of the middle 80% of its filled states, over all its element's atoms, and its marks are the means around their 10% and 90% points. Its count includes its share of the bonds, so a formally empty shell has one too.", "Energies are from the Fermi level, and states are counted down to −12 eV, or −17 for Sc 3d. A shell may have gaps between its marks, so its centre is a mean and needn't be a level. Weight in a distant band can pull a mark far out, and the centre too.", "Densities of states are of both spins, and are converged to about 5%, except beside narrow peaks and in dips. Those at the Fermi level are averaged over about 0.1 eV, so beside a steep edge they take in its tail.", "The rest of the states lies in shells that aren't named, such as most elements' outer s, or in no orbital, as between the atoms. Most metals' empty p shells aren't projected on, so their neighbours' counts and shares take in part of that weight.", "The empty d shell of Ca is projected on for the shares, and not for the counts.", "The d shells of Ca and Sc are wide enough to take in part of the neighbours' states, so their weight in the filled states and at the Fermi level can be too high."], "structure": {"cell": {"a": 5.27, "c": 25.756}, "sites": [["Ca", "3a", 0, 0, 0], ["Ca", "3a", 0, 0, 0.1248], ["Ca", "3a", 0, 0, 0.4993], ["Sc", "3a", 0, 0, 0.6251], ["Rh", "3a", 0, 0, 0.3119], ["Rh", "3a", 0, 0, 0.8119], ["Rh", "9b", 0.1656, 0.8344, 0.8972], ["Rh", "9b", 0.168, 0.832, 0.3934]], "relaxed_in": "r²SCAN", "starting_structure": "a calculated one from the Alexandria database"}, "values": {"filled_shells": {"Sc 3d": {"electrons_per_atom": 1.7, "centre_eV": -2.04, "lower_mark_eV": -3.8, "upper_mark_eV": -0.6}, "Rh 4d": {"electrons_per_atom": 8.4, "centre_eV": -2.31, "lower_mark_eV": -4.2, "upper_mark_eV": -0.5}}, "states_at_the_fermi_level_per_eV_per_atom": 0.92, "mean_states_per_eV_per_atom_in_ranges_from_the_fermi_level": {"−1.5 to 0 eV": 1.41, "−0.3 to 0 eV": 1.11, "0 to 0.3 eV": 0.58, "0 to 1.5 eV": 0.57}, "shares_at_the_fermi_level_percent": {"Rh 4d": 88, "Ca 3d": 3, "Sc 3d": 2, "the rest": 6}, "states_at_the_fermi_level_per_eV_per_atom_of_its_element": {"Ca 3d": 0.11, "Sc 3d": 0.25, "Rh 4d": 1.22}}, "ground_state": {"method": "r²SCAN", "program": "our DFT code", "energy_above_hull_meV_per_atom": 22, "magnetic_order": "none"}, "notes_on_the_results": {"notes": ["Within 1.5 eV of the Fermi level the density of states, per eV and atom and averaged over about 0.1 eV, is highest (2.22) at −0.65 eV. Within 1.5 eV of the Fermi level it is lowest (0.38) at the upper end of that range."]}, "run_times": {"this_property": ["Our DFT code, r²SCAN single point with density of states, 2 runs (12 atoms, 8×8×8 k-mesh, 15×15×15 k-mesh for the density of states): 79 to 99 s each on 16 vCPUs (AMD EPYC).", "Of these, the runs added for the analysis of the shells (methods run: r²SCAN) used 21 vCPU-minutes.", "Of these, the runs added for the analysis of the Fermi level (methods run: r²SCAN) used 26 vCPU-minutes.", "A calculation may also rest on runs that weren't added for it."]}}